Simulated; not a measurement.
{"formula": "AgPd(BF4)2", "space_group": "C2/m", "property": "magnetic ground state among collinear orders", "method": {"name": "r²SCAN", "program": "dft", "known_error": "On insulators without a U in our tests, it told rightly whether a magnet has a net moment or is an antiferromagnet in 124 of 135, missed measured ordered moments by 0.4 μB on average, and gave an order to 9 of 22 that really have none. Its competing phases and elements may have used any of our builds. Put on one zero, their energies agreed within 0.13 meV per atom in nine of ten, but about one magnetic run in fifty ended in another state."}, "notes": ["The moments are spins alone, and a site's is that within a sphere whose radius is about 0.4 of its atom's shortest bond."], "caution": "Some of these results are doubtful; see the notes after them.", "values": {"magnetic_order": "ferromagnetic", "kind_of_order_is_decided_in_this_method": false, "net_moment_μB_per_formula_unit": 1.0, "magnetisation_T": 0.068, "site_moments_μB": {"Pd": 0.79}}, "structure": {"cell": {"a": 9.136, "b": 5.053, "c": 7.444, "beta": 97.87}, "sites": [["Ag", "2a", 0, 0, 0], ["Pd", "2c", 0, 0, 0.5], ["B", "4i", 0.3168, 0, 0.8021], ["F", "4i", 0.1593, 0, 0.7492], ["F", "4i", 0.3425, 0, 0.9896], ["F", "8j", 0.1251, 0.2732, 0.2681]], "relaxed_in": "r²SCAN", "starting_structure": "a calculated one from the Alexandria database"}, "ground_state": {"method": "r²SCAN", "program": "dft", "energy_above_hull_meV_per_atom": 74}, "notes_on_the_results": {"notes": ["The lowest orders that were compared lie within 1 meV per magnetic atom of each other, so in this method the crystal would order only below about 10 K, if at all, unless other pairs of spins couple more strongly.", "The crystal's relaxation began in space group P-3m1 with 12 atoms in the primitive cell, and didn't keep that symmetry.", "The magnetic order is undecided, since the lowest states are too close to rank with confidence. One of them has opposed spins and no net moment, and the values are for another.", "This is the lowest state found from 18 collinear starts. With the two compared states relaxed and with the full k-points, the best other state, in which the share of Pd–Pd pairs that are opposed is none at 5.05 Å, all at 5.22 Å and all at 7.44 Å, lies within 0.1 meV per Pd of it.", "The starting structure's symmetry leaves electrons in a partly filled degenerate level, so strains that split it were tried too, and led to this state.", "Parallel spins gain 332 meV per Pd on leaving the crystal's symmetry, under which the electrons share a degenerate level's orbitals equally. That comes from filling some of those orbitals rather than others, together with the distortion, and mostly from the filling if the atoms hardly move.", "Without a U, the gap in r²SCAN of a compound with moments on an open d shell can be several times too narrow."]}}